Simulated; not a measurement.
{"series": "(CH3)3CNH2* → (CH3)3CNH* + H*, on the clean faces of conductors", "what_changes": "the face", "about": "These values are gathered from the members' own records, and the series may have further members that aren't given here. A pair of members is compared in the methods that have both. The methods disagree on it if two put it in opposite orders, each by more than any stated margin, and it's otherwise too close to tell if one is within that margin. Signs are counted likewise. A percentage is null where the mean size is within the margin. Agreement between methods doesn't show that they're right.", "quantities": [{"quantity": "the reaction's energy, in eV", "methods_and_checks": ["Plane-wave PAW DFT. rev-vdW-DF2 made the structures and vibrations, from starts that learned potentials proposed, and r²SCAN+rVV10, optB88-vdW and RPBE are single points on those structures. optB88-vdW is close kin to rev-vdW-DF2, so their agreement shows little, and RPBE has no dispersion, so it binds large fragments too weakly. A star marks what is adsorbed. Each fragment is alone in its cell on a clean face, where a film that grows is crowded and rough. Energies are electronic, with no zero-point energy unless they say so. Against 9 binding energies of H, O and small molecules on Ru, Rh and Ir, derived from measurements, the mean absolute error was 0.33 eV (29% of the mean size) in rev-vdW-DF2, 0.49 (43%) in r²SCAN+rVV10, 0.33 (29%) in optB88-vdW and 0.29 (25%) in RPBE. In rev-vdW-DF2, all of them were too strong. RPBE's error is mostly that of NH₃ and two alkanes, which it binds too weakly or not at all. In rev-vdW-DF2, 7 differences between them of over 0.2 eV (0.61 on average) were 25% off, and 100% had the right sign. So rev-vdW-DF2 missed our pass mark (0.2 eV and 25%, with differences under 50% off and 85% right in sign). Trends between faces are barely tested. No measured case had a halogen, a precursor or a large ligand, or was on Mo or a compound."], "members": [{"member": "Al₃Ta(110)", "rev-vdW-DF2": -0.11, "r²SCAN+rVV10": -0.06, "optB88-vdW": -0.18, "RPBE": 0.04}, {"member": "HfN(100)", "rev-vdW-DF2": -0.41, "r²SCAN+rVV10": -0.73, "optB88-vdW": -0.58, "RPBE": -0.6}, {"member": "Mo(110)", "rev-vdW-DF2": -0.88, "r²SCAN+rVV10": -0.97, "optB88-vdW": -0.83, "RPBE": -0.57}, {"member": "Mo(111)", "rev-vdW-DF2": -0.78, "r²SCAN+rVV10": -0.97, "optB88-vdW": -0.75, "RPBE": -0.35}, {"member": "Mo(321)", "rev-vdW-DF2": -1.19, "r²SCAN+rVV10": -1.31, "optB88-vdW": -1.23, "RPBE": -1.19}, {"member": "Mo₃Si(110)", "rev-vdW-DF2": 0.1, "r²SCAN+rVV10": 0.08, "optB88-vdW": 0.15, "RPBE": 0.28}, {"member": "Mo₅Si₃(110)", "rev-vdW-DF2": -0.88, "r²SCAN+rVV10": -0.9, "optB88-vdW": -0.88, "RPBE": -0.62}, {"member": "TaSi₂(10-12)", "rev-vdW-DF2": -0.69, "r²SCAN+rVV10": -0.8, "optB88-vdW": -0.68, "RPBE": -0.29}, {"member": "TiN(100)", "rev-vdW-DF2": 0.73, "r²SCAN+rVV10": 0.51, "optB88-vdW": 0.6, "RPBE": 0.65}, {"member": "W(110)", "rev-vdW-DF2": -0.87, "r²SCAN+rVV10": -1.02, "optB88-vdW": -0.81, "RPBE": -0.61}, {"member": "hexagonal MoSi₂(10-11)", "rev-vdW-DF2": -0.55, "r²SCAN+rVV10": -0.66, "optB88-vdW": -0.58, "RPBE": -0.24}, {"member": "tetragonal MoSi₂(110)", "rev-vdW-DF2": 0.16, "r²SCAN+rVV10": 0.18, "optB88-vdW": 0.17, "RPBE": 0.54}, {"member": "tetragonal MoSi₂(112)", "rev-vdW-DF2": -0.36, "r²SCAN+rVV10": -0.4, "optB88-vdW": -0.45, "RPBE": -0.4}, {"member": "tetragonal WSi₂(112)", "rev-vdW-DF2": -0.44, "r²SCAN+rVV10": -0.47, "optB88-vdW": -0.52, "RPBE": -0.48}, {"member": "β-Mo₂N(001)", "rev-vdW-DF2": -0.25, "r²SCAN+rVV10": -0.28, "optB88-vdW": -0.18, "RPBE": 0.17}, {"member": "ε-TaN(10-11)", "rev-vdW-DF2": -1.09, "r²SCAN+rVV10": -1.16, "optB88-vdW": -1.12, "RPBE": -0.76}], "agreement": {"margin": 0.05, "all methods but RPBE": {"on_each_member's_sign": {"agree": 16, "disagree": 0}, "on_each_pair's_order": {"agree": 109, "disagree": 3, "too_close_to_tell": 8}}, "all methods": {"on_each_member's_sign": {"agree": 14, "disagree": 1, "too_close_to_tell": 1}, "on_each_pair's_order": {"agree": 97, "disagree": 11, "too_close_to_tell": 12}}, "r²SCAN+rVV10 against rev-vdW-DF2": {"on_each_member's_sign": {"agree": 16, "disagree": 0}, "on_each_pair's_order": {"agree": 111, "disagree": 2, "too_close_to_tell": 7}, "mean_difference": -0.0906, "mean_absolute_difference_as_percent_of_the_mean_size": 16.8, "mean_absolute_difference_in_changes_between_members_as_percent_of_their_mean_size": 18.5}, "optB88-vdW against rev-vdW-DF2": {"on_each_member's_sign": {"agree": 16, "disagree": 0}, "on_each_pair's_order": {"agree": 112, "disagree": 0, "too_close_to_tell": 8}, "mean_difference": -0.0225, "mean_absolute_difference_as_percent_of_the_mean_size": 9.7, "mean_absolute_difference_in_changes_between_members_as_percent_of_their_mean_size": 14.1}, "RPBE against rev-vdW-DF2": {"on_each_member's_sign": {"agree": 14, "disagree": 1, "too_close_to_tell": 1}, "on_each_pair's_order": {"agree": 101, "disagree": 9, "too_close_to_tell": 10}, "mean_difference": 0.193, "mean_absolute_difference_as_percent_of_the_mean_size": 39.8, "mean_absolute_difference_in_changes_between_members_as_percent_of_their_mean_size": 39.8}}}, {"quantity": "the barrier, as the rise from the reactants to the highest of them, the top and the products, in eV", "methods_and_checks": ["Plane-wave PAW DFT. rev-vdW-DF2 made the structures and vibrations, from starts that learned potentials proposed, and r²SCAN+rVV10, optB88-vdW and RPBE are single points on those structures. optB88-vdW is close kin to rev-vdW-DF2, so their agreement shows little, and RPBE has no dispersion, so it binds large fragments too weakly. A star marks what is adsorbed. Each fragment is alone in its cell on a clean face, where a film that grows is crowded and rough. Energies are electronic, with no zero-point energy unless they say so. Against 15 barriers of small molecules on Ru, Rh, Ir and NiAl, derived from measurements (three are those of functionals that match molecular beams, one of them RPBE), the mean absolute error was 0.41 eV (46% of the mean size) in rev-vdW-DF2, 0.50 (55%) in r²SCAN+rVV10, 0.35 (39%) in optB88-vdW and 0.16 (18%) in RPBE. On average rev-vdW-DF2 put the 7 from the gas 0.56 eV (77%) too low, the 5 splittings on the surface 0.29 eV (31%) too low and the 3 recombinations 0.28 eV (22%) too high. In rev-vdW-DF2, 29 differences between them of over 0.2 eV (0.87 on average) were 58% off, and 86% had the right sign. So rev-vdW-DF2 missed our pass mark (0.2 eV and 25%, with differences under 50% off and 85% right in sign). RPBE met it. Trends between faces are barely tested. No measured case had a halogen, a precursor or a large ligand, or was on Mo or a silicide."], "members": [{"member": "Al₃Ta(110)", "rev-vdW-DF2": 1.19, "r²SCAN+rVV10": 1.28, "optB88-vdW": 1.2, "RPBE": 1.29}, {"member": "HfN(100)", "rev-vdW-DF2": 0.98, "r²SCAN+rVV10": 0.95, "optB88-vdW": 1.03, "RPBE": 1.08}, {"member": "Mo(110)", "rev-vdW-DF2": 0.67, "r²SCAN+rVV10": 0.68, "optB88-vdW": 0.75, "RPBE": 0.92}, {"member": "Mo(111)", "rev-vdW-DF2": 0.72, "r²SCAN+rVV10": 0.68, "optB88-vdW": 0.78, "RPBE": 1.11}, {"member": "Mo(321)", "rev-vdW-DF2": 0.69, "r²SCAN+rVV10": 0.71, "optB88-vdW": 0.7, "RPBE": 0.72}, {"member": "Mo₃Si(110)", "rev-vdW-DF2": 1.28, "r²SCAN+rVV10": 1.35, "optB88-vdW": 1.35, "RPBE": 1.37}, {"member": "Mo₅Si₃(110)", "rev-vdW-DF2": 0.74, "r²SCAN+rVV10": 0.79, "optB88-vdW": 0.79, "RPBE": 0.99}, {"member": "TaSi₂(10-12)", "rev-vdW-DF2": 0.96, "r²SCAN+rVV10": 0.98, "optB88-vdW": 0.97, "RPBE": 1.21}, {"member": "TiN(100)", "rev-vdW-DF2": 1.05, "r²SCAN+rVV10": 1.03, "optB88-vdW": 1.09, "RPBE": 1.14}, {"member": "W(110)", "rev-vdW-DF2": 0.78, "r²SCAN+rVV10": 0.77, "optB88-vdW": 0.86, "RPBE": 0.98}, {"member": "hexagonal MoSi₂(10-11)", "rev-vdW-DF2": 0.78, "r²SCAN+rVV10": 0.77, "optB88-vdW": 0.82, "RPBE": 1.05}, {"member": "tetragonal MoSi₂(110)", "rev-vdW-DF2": 1.37, "r²SCAN+rVV10": 1.46, "optB88-vdW": 1.42, "RPBE": 1.59}, {"member": "tetragonal MoSi₂(112)", "rev-vdW-DF2": 1.01, "r²SCAN+rVV10": 1.1, "optB88-vdW": 1.01, "RPBE": 1.08}, {"member": "tetragonal WSi₂(112)", "rev-vdW-DF2": 1.0, "r²SCAN+rVV10": 1.09, "optB88-vdW": 0.99, "RPBE": 1.06}, {"member": "β-Mo₂N(001)", "rev-vdW-DF2": 1.03, "r²SCAN+rVV10": 1.08, "optB88-vdW": 1.09, "RPBE": 1.24}, {"member": "ε-TaN(10-11)", "rev-vdW-DF2": 0.82, "r²SCAN+rVV10": 0.86, "optB88-vdW": 0.85, "RPBE": 0.87}], "agreement": {"margin": 0.05, "all methods but RPBE": {"on_each_member's_sign": {"agree": 16, "disagree": 0}, "on_each_pair's_order": {"agree": 95, "disagree": 2, "too_close_to_tell": 23}}, "all methods": {"on_each_member's_sign": {"agree": 16, "disagree": 0}, "on_each_pair's_order": {"agree": 82, "disagree": 13, "too_close_to_tell": 25}}, "r²SCAN+rVV10 against rev-vdW-DF2": {"on_each_member's_sign": {"agree": 16, "disagree": 0}, "on_each_pair's_order": {"agree": 97, "disagree": 0, "too_close_to_tell": 23}, "mean_difference": 0.0319, "mean_absolute_difference_as_percent_of_the_mean_size": 4.8, "mean_absolute_difference_in_changes_between_members_as_percent_of_their_mean_size": 21.9}, "optB88-vdW against rev-vdW-DF2": {"on_each_member's_sign": {"agree": 16, "disagree": 0}, "on_each_pair's_order": {"agree": 96, "disagree": 0, "too_close_to_tell": 24}, "mean_difference": 0.0394, "mean_absolute_difference_as_percent_of_the_mean_size": 4.3, "mean_absolute_difference_in_changes_between_members_as_percent_of_their_mean_size": 13.5}, "RPBE against rev-vdW-DF2": {"on_each_member's_sign": {"agree": 16, "disagree": 0}, "on_each_pair's_order": {"agree": 83, "disagree": 5, "too_close_to_tell": 32}, "mean_difference": 0.164, "mean_absolute_difference_as_percent_of_the_mean_size": 17.5, "mean_absolute_difference_in_changes_between_members_as_percent_of_their_mean_size": 47.9}}}]}